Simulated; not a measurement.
{"formula": "Sc3RuIn3Ge2", "space_group": "P-62m", "property": "electric field gradients and quadrupole couplings", "method": {"name": "r²SCAN", "program": "dft", "known_error": "In our tests on 74 crystals, 83 quadrupole couplings of various elements lay typically 10% from the measured ones, and within 25% four times in five, though small ones can be far off."}, "notes": ["The gradients are for atoms at rest. Vzz is the tensor's principal value of largest size. A coupling is the size of eQVzz/h, for the isotope's tabulated quadrupole moment Q (Stone, IAEA, INDC(NDS)-0833, 2021).", "Spin–orbit coupling is left out, which can move the gradients at and beside In. In our tests it moved some heavy elements' by next to nothing, and Bi's in Bi₂Se₃ by over half."], "caution": "Some of these results are doubtful; see the notes after them.", "structure": {"cell": {"a": 7.088, "c": 4.135}, "sites": [["Sc", "3f", 0.4023, 0, 0], ["Ru", "1a", 0, 0, 0], ["In", "3g", 0.751, 0, 0.5], ["Ge", "2d", "1/3", "2/3", 0.5]], "relaxed_in": "r²SCAN", "starting_structure": "a calculated one from the Alexandria database"}, "values": {"sites": {"Sc": {"Vzz_1e21_V_per_m2": -2.11, "asymmetry": 0.48, "isotope": "45Sc", "quadrupole_coupling_size_MHz": 11.2, "highest_NQR_line_MHz": 2.34}, "Ru": {"Vzz_1e21_V_per_m2": 4.11, "asymmetry": 0.0, "isotope": "101Ru", "quadrupole_coupling_size_MHz": 45.7, "highest_NQR_line_MHz": 13.7}, "In": {"Vzz_1e21_V_per_m2": -15.8, "asymmetry": 0.43, "Vzz_axis": "along c", "isotope": "115In", "quadrupole_coupling_size_MHz": 294, "highest_NQR_line_MHz": 48.3}, "Ge": {"Vzz_1e21_V_per_m2": -5.55, "asymmetry": 0.0, "isotope": "73Ge", "quadrupole_coupling_size_MHz": 26.3, "highest_NQR_line_MHz": 4.38}}}, "ground_state": {"method": "r²SCAN", "program": "dft", "energy_above_hull_meV_per_atom": 66, "magnetic_order": "none"}, "notes_on_the_results": {"notes": ["By Löwdin's projections, In's p orbital along the axis of Vzz holds 0.96 electrons, and the two across it 0.68 each on average. These counts move charge from anions to cations, so they compare only between sites with like neighbours, and to about 0.03 electron. In our tests such counts followed large changes of a gradient, but not always those of about 10%.", "At Sc, Ru and Ge, a coarser mesh of k-points may change the gradient by up to a quarter, or by 0.04 × 10²¹ V/m² where it is small."]}, "run_times": {"this_property": ["r²SCAN single point with electric field gradients (9 atoms, 2,880 k-points): 27 s on 16 vCPUs (Intel Xeon).", "r²SCAN single point with electric field gradients (9 atoms, 1,215 k-points): 21 s on 4 vCPUs (AMD EPYC).", "r²SCAN single point (9 atoms, 588 k-points): 20 s on 4 vCPUs (AMD EPYC).", "Together these used 9.9 vCPU-minutes."]}}